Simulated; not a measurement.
{"formula": "Gd3Y13O24", "space_group": "P1", "property": "orbital make-up of the electronic states", "method": {"name": "r²SCAN, with Löwdin's projections of the states", "program": "our DFT code", "known_error": "In our tests on 61 crystals, our DFT code and VASP agreed within 0.05 eV on a centre and 1 point on a share nine times in ten, but another choice of orbitals often changes a share by 10 to 60% of itself, and typically moves a centre by 0.1 eV, or by 0.3 for an early metal's d and 0.7 for a metal's p."}, "notes": ["Our DFT code projects the states on free atoms' orbitals, made orthogonal by Löwdin's method, and our own script averages over energy, so counts and shares are approximate.", "A shell's centre is the mean energy of the middle 80% of its filled states, over all its element's atoms, and its marks are the means around their 10% and 90% points. Its count includes its share of the bonds, so a formally empty shell has one too.", "What a shell has below the lowest energy that is counted, as in the 2s bands of N, O and F, is left out, so its count can be short.", "r²SCAN puts Gd's filled 4f states about 3 eV too high, and its empty ones too low.", "Energies are from the valence-band top, and states are counted down to −12 eV. A shell may have gaps between its marks, so its centre is a mean and needn't be a level. Weight in a distant band can pull a mark far out, and the centre too.", "The shares of the highest filled and the lowest empty state are means over any states that are degenerate with them. Those within 0.3 eV can differ, since a flatter band nearby can outweigh that state.", "The d shells of Gd and Y are wide enough to take in part of the neighbours' states, so their weight in the filled states can be too high.", "These states are calculated without spin–orbit coupling, which would split Gd 4f.", "The remaining notes are on the crystal's structure and ground state.", "The gap in r²SCAN is typically 20 to 30% too narrow, by our tests.", "r²SCAN can choose the wrong magnetic order, or give one to a crystal that really has none."], "caution": "Some of these results are doubtful; see the notes after them.", "structure": {"cell": {"a": 9.208, "b": 9.224, "c": 9.224, "alpha": 109.5, "beta": 109.43, "gamma": 109.44}, "sites": [["Gd", "1a", 0, 0, 0], ["Gd", "1a", 0.0318, 0.2173, 0.7483], ["Gd", "1a", 0.8128, 0.5308, 0.781], ["Y", "1a", 0.0321, 0.7165, 0.2502], ["Y", "1a", 0.0654, 0.5007, 0.5638], ["Y", "1a", 0.2506, 0.4686, 0.2832], ["Y", "1a", 0.2818, 0.2492, 0.5306], ["Y", "1a", 0.283, 0.7504, 0.032], ["Y", "1a", 0.3153, 0.0322, 0.7806], ["Y", "1a", 0.4981, 0.998, 0.4976], ["Y", "1a", 0.5309, 0.7827, 0.8137], ["Y", "1a", 0.532, 0.2816, 0.3131], ["Y", "1a", 0.564, 0.4995, 0.0642], ["Y", "1a", 0.7483, 0.966, 0.2804], ["Y", "1a", 0.7813, 0.25, 0.0333], ["Y", "1a", 0.781, 0.7483, 0.5294], ["O", "1a", 0.0104, 0.218, 0.4856], ["O", "1a", 0.0111, 0.4893, 0.303], ["O", "1a", 0.0216, 0.2639, 0.0031], ["O", "1a", 0.0462, 0.4827, 0.8028], ["O", "1a", 0.0523, 0.9752, 0.7678], ["O", "1a", 0.0555, 0.7918, 0.046], ["O", "1a", 0.239, 0.9784, 0.4994], ["O", "1a", 0.2533, 0.2109, 0.2636], ["O", "1a", 0.2722, 0.7823, 0.7928], ["O", "1a", 0.2931, 0.7178, 0.2705], ["O", "1a", 0.316, 0.2917, 0.8008], ["O", "1a", 0.3244, 0.5205, 0.5638], ["O", "1a", 0.51, 0.7068, 0.0203], ["O", "1a", 0.5111, 0.5209, 0.2916], ["O", "1a", 0.5206, 0.0198, 0.2592], ["O", "1a", 0.5413, 0.2381, 0.0624], ["O", "1a", 0.5499, 0.2773, 0.5705], ["O", "1a", 0.5543, 0.0116, 0.7608], ["O", "1a", 0.7369, 0.7383, 0.7567], ["O", "1a", 0.7476, 0.9854, 0.5387], ["O", "1a", 0.7709, 0.4772, 0.9921], ["O", "1a", 0.7889, 0.0208, 0.0728], ["O", "1a", 0.8126, 0.5091, 0.5171], ["O", "1a", 0.8237, 0.7601, 0.3023]], "relaxed_in": "r²SCAN", "starting_structure": "a calculated one from the Materials Project"}, "values": {"filled_shells": {"Gd 5d": {"electrons_per_atom": 1.2, "centre_eV": -2.0, "lower_mark_eV": -2.8, "upper_mark_eV": -0.9}, "Gd 4f": {"electrons_per_atom": 7.1, "centre_eV": -1.73, "lower_mark_eV": -2.2, "upper_mark_eV": -0.9}, "Y 4d": {"electrons_per_atom": 1.2, "centre_eV": -1.99, "lower_mark_eV": -2.8, "upper_mark_eV": -0.9}, "O 2p": {"electrons_per_atom": 4.9, "centre_eV": -1.45, "lower_mark_eV": -2.6, "upper_mark_eV": -0.4}}, "shares_within_0.3_eV_of_the_valence_band_top_percent": {"O 2p": 88, "Gd 4f": 7, "Y 4d": 2, "the rest": 3}, "shares_within_0.3_eV_of_the_conduction_band_bottom_percent": {"Y 4d": 20, "Gd 4f": 13, "O 2p": 8, "Gd 5d": 4, "the rest": 55}, "shares_of_the_highest_filled_state_percent": {"O 2p": 86, "Gd 4f": 10, "Y 4d": 1, "the rest": 2}, "shares_of_the_lowest_empty_state_percent": {"Y 4d": 17, "Gd 4f": 9, "O 2p": 6, "Gd 5d": 3, "the rest": 64}, "other_spins_edge_below_the_valence_band_top_eV": 0.04, "other_spins_edge_above_the_conduction_band_bottom_eV": 0.03, "top_and_bottom_have_opposite_spins": true}, "ground_state": {"method": "r²SCAN", "program": "our DFT code", "energy_above_hull_meV_per_atom": 1, "magnetic_order": "ferrimagnetic", "kind_of_order_is_decided_in_this_method": false}, "notes_on_the_results": {"notes": ["The rest of the states lies in shells that aren't named, such as most elements' outer s, or in no orbital, as between the atoms. At the conduction-band bottom it is so large that the named shells are a poor description. Most metals' empty p shells aren't projected on, so their neighbours' counts and shares take in part of that weight.", "The remaining notes are on the crystal's structure and ground state.", "The magnetic order is undecided, since the lowest states are too close to rank with confidence."]}, "run_times": {"this_property": ["Our DFT code, r²SCAN single point with density of states (40 atoms, 4×4×4 k-mesh, 8×8×8 k-mesh for the density of states, spin-polarised): 24 min on 16 vCPUs (AMD EPYC)."]}}